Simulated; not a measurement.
{"formula": "Tl2MnUCl8", "space_group": "P2/m", "property": "band gap", "method": {"name": "HSE06, without phonons or spin–orbit coupling", "program": "dft", "known_error": "We have no test on such magnets, and in our tests on four magnetic dioxides of actinides HSE06 missed the measured gap by 0.3 eV on average."}, "notes": ["The least direct gap is taken within one spin.", "Spin–orbit coupling, which is left out, may narrow this gap.", "In our tests on 202 insulators with thallium, it took 0.15 eV off the gap in the median, and up to 1.0.", "Excitations within a partly filled d shell can absorb light far below this gap.", "Coordinates of k are in the reciprocal axes of the conventional cell.", "The remaining notes are on the crystal's structure and ground state.", "A partly filled 5f shell has several states in r²SCAN, and a calculation can end in one that is up to 0.1 eV per atom above the lowest, with another gap and another ranking of the magnetic orders. In our tests against measurement, r²SCAN bound uranium's fluorides and chlorides too strongly, by 0.06 to 0.24 eV per atom, and most at its highest valences.", "The ground state's moments on uranium are the spins alone, without the orbital moments that spin–orbit coupling brings. The real moments on uranium, and their order, may be quite different, or they may vanish.", "r²SCAN puts the filled 5f levels of uranium too high and the empty ones too low, so the real gap may be much wider than r²SCAN's, as it was by 1.5 to 2 eV in our tests of three dioxides.", "r²SCAN+U+rVV10 can choose the wrong magnetic order, or give one to a crystal that really has none."], "caution": "The crystal's structure or ground state is in some doubt; see the notes after the results.", "structure": {"cell": {"a": 6.205, "b": 7.999, "c": 7.283, "beta": 90.3}, "sites": [["Tl", "2i", 0, 0.2274, 0], ["Mn", "1g", 0.5, 0, 0.5], ["U", "1h", 0.5, 0.5, 0.5], ["Cl", "2m", 0.3168, 0, 0.2131], ["Cl", "2n", 0.2952, 0.5, 0.1881], ["Cl", "4o", 0.2506, 0.2538, 0.6186]], "relaxed_in": "r²SCAN+U+rVV10 (U = 1.7 eV on Mn)", "starting_structure": "a calculated one from the Alexandria database"}, "values": {"band_gap_eV": 2.62, "gap_type": "indirect", "valence_top_at": "zone-boundary point k = (0.5, 0.5, −0.5)", "conduction_bottom_at": "zone-boundary point k = (0.5, 0, 0)", "least_direct_gap_eV": 2.7, "least_direct_gap_at": "zone-boundary point k = (0.5, 0.5, −0.5)", "band_gap_with_spin_orbit_eV": null, "sizes_of_the_largest_moments_within_atomic_spheres_μB": {"Mn": 4.39, "U": 1.87}}, "ground_state": {"method": "r²SCAN+U+rVV10", "program": "dft", "energy_above_hull_meV_per_atom": 86, "band_gap_eV": 1.03, "band_gap_with_spin_orbit_eV": 0.92, "magnetic_order": "ferromagnetic", "kind_of_order_is_decided_in_this_method": false}, "notes_on_the_results": {"notes": ["Both edges belong to the majority spin.", "HSE06 with spin–orbit coupling isn't set up here for magnets. The change that the coupling makes in r²SCAN+U+rVV10 would leave a gap of 2.52 eV, but what it does to this partly filled shell there needn't hold in HSE06.", "The remaining notes are on the crystal's structure and ground state.", "The magnetic order is undecided, since the lowest states are too close to rank with confidence."]}, "run_times": {"this_property": ["HSE06 single point with band energies, 2 runs (12 atoms, 24 k-points, bands at 7 k-points, spin-polarised): 4.6 to 6.1 min each on 16 vCPUs (AMD EPYC).", "PBEsol+U single point, 2 runs (12 atoms, 8 k-points, spin-polarised): 20 s to 3.8 min each on 4 vCPUs (Intel Xeon).", "PBEsol+U search for the lowest filling of the orbitals (12 atoms, 8 k-points, spin-polarised, light settings): 4.3 min on 4 vCPUs (Intel Xeon).", "Together these used 3.4 vCPU-hours."]}}